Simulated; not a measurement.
{"formula": "NH4C2HO4", "space_group": "P2_1/c", "property": "band gap", "method": {"name": "HSE06, without phonons or spin–orbit coupling, but for the values that name the coupling", "program": "dft", "known_error": "In our tests on crystals of molecules or rare-gas atoms, HSE06's gap was 2 to 4.6 eV narrower than our G₀W₀'s and 3.8 narrower than one measured band gap, though 0.3 above one edge of absorption."}, "notes": ["Coordinates of k are in the reciprocal axes of the conventional cell."], "structure": {"cell": {"a": 4.383, "b": 13.51, "c": 7.095, "beta": 98.55}, "sites": [["C", "4e", 0.1011, 0.1748, 0.3873], ["C", "4e", 0.1758, 0.6593, 0.2732], ["H", "4e", 0.0904, 0.5214, 0.751], ["H", "4e", 0.2301, 0.6399, 0.7612], ["H", "4e", 0.2872, 0.5641, 0.5821], ["H", "4e", 0.3859, 0.2304, 0.0113], ["H", "4e", 0.5318, 0.0445, 0.6957], ["O", "4e", 0.191, 0.2328, 0.9114], ["O", "4e", 0.2327, 0.5719, 0.3233], ["O", "4e", 0.2202, 0.1043, 0.4764], ["O", "4e", 0.3175, 0.7353, 0.3409], ["N", "4e", 0.2674, 0.5673, 0.7251]], "relaxed_in": "r²SCAN+rVV10", "starting_structure": "a calculated one from the Materials Project"}, "values": {"band_gap_eV": 4.81, "gap_type": "indirect", "valence_top_at": "zone-boundary point k = (0.5, 0, 0)", "conduction_bottom_at": "Γ", "least_direct_gap_eV": 4.94, "least_direct_gap_at": "Γ", "band_gap_with_spin_orbit_eV": 4.81}, "ground_state": {"method": "r²SCAN+rVV10", "program": "dft", "energy_above_hull_meV_per_atom": 65, "band_gap_eV": 3.47, "magnetic_order": "none"}, "notes_on_the_results": {"notes": ["Spin–orbit coupling doesn't change the gap in r²SCAN on this structure, and so is taken not to change HSE06's."]}, "run_times": {"this_property": ["HSE06 single point with band energies (48 atoms, 18 k-points, bands at 6 k-points): 22 s on 16 vCPUs (AMD EPYC).", "r²SCAN single point (48 atoms, 24 k-points): 20 s on 4 vCPUs (Intel Xeon).", "r²SCAN single point (48 atoms, 108 k-points): 13 s on 16 vCPUs (Intel Xeon).", "r²SCAN single point with band energies, 2 runs (48 atoms, 24 k-points): 8 s (bands at 20 k-points) and 12 s (bands at 79 k-points) on 16 vCPUs (AMD EPYC).", "r²SCAN+SOC single point with band energies (48 atoms, 24 k-points, with a search for the band edges over many further k-points): 18 s on 16 vCPUs (AMD EPYC).", "Together these used 21 vCPU-minutes.", "Of these, the runs added for a study of the band edges with spin–orbit coupling (methods run: r²SCAN, r²SCAN+SOC) used 15 vCPU-minutes.", "A calculation may also rest on runs that weren't added for it."]}}